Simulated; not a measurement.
{"formula": "Ba3Ga2Ge3", "space_group": "Cmcm", "property": "electric field gradients and quadrupole couplings", "method": {"name": "r²SCAN", "program": "dft", "known_error": "In our tests on 74 crystals, 83 quadrupole couplings of various elements lay typically 10% from the measured ones, and within 25% four times in five, though small ones can be far off."}, "notes": ["The gradients are for atoms at rest. Vzz is the tensor's principal value of largest size. A coupling is the size of eQVzz/h, for the isotope's tabulated quadrupole moment Q (Stone, IAEA, INDC(NDS)-0833, 2021). A site's number counts its element's sites in the structure's order."], "caution": "Some of these results are doubtful; see the notes after them.", "values": {"sites": {"Ba1": {"Vzz_1e21_V_per_m2": -9.21, "asymmetry": 0.29, "isotope": "137Ba", "quadrupole_coupling_size_MHz": 52.6, "highest_NQR_line_MHz": 26.6}, "Ba2": {"Vzz_1e21_V_per_m2": -6.23, "asymmetry": 0.98, "isotope": "137Ba", "quadrupole_coupling_size_MHz": 35.6, "highest_NQR_line_MHz": 20.4}, "Ga": {"Vzz_1e21_V_per_m2": 2.02, "asymmetry": 0.64, "Vzz_axis": "at 83° to its shortest bond (to Ge)", "isotope": "69Ga", "quadrupole_coupling_size_MHz": 8.34, "highest_NQR_line_MHz": 4.45}, "Ge1": {"Vzz_1e21_V_per_m2": -13.7, "asymmetry": 0.23, "isotope": "73Ge", "quadrupole_coupling_size_MHz": 64.7, "highest_NQR_line_MHz": 10.7}, "Ge2": {"Vzz_1e21_V_per_m2": 7.33, "asymmetry": 0.86, "isotope": "73Ge", "quadrupole_coupling_size_MHz": 34.8, "highest_NQR_line_MHz": 5.43}}}, "structure": {"cell": {"a": 4.653, "b": 12.838, "c": 15.351}, "sites": [["Ba", "4c", 0, 0.1493, 0.25], ["Ba", "8f", 0, 0.4281, 0.103], ["Ga", "8f", 0, 0.2653, 0.5979], ["Ge", "4c", 0, 0.842, 0.25], ["Ge", "8f", 0, 0.1569, 0.0443]], "relaxed_in": "r²SCAN", "starting_structure": "a calculated one from the Alexandria database"}, "ground_state": {"method": "r²SCAN", "program": "dft", "energy_above_hull_meV_per_atom": 61, "magnetic_order": "none"}, "notes_on_the_results": {"notes": ["By Löwdin's projections, Ga's p orbital along the axis of Vzz holds 0.68 electrons, and the two across it 0.68 each on average. These counts move charge from anions to cations, so they compare only between sites with like neighbours, and to about 0.03 electron. In our tests an imbalance of under 0.2 electron followed the gradient poorly.", "At Ba1, Ba2, Ge1 and Ge2, a coarser mesh of k-points may change the gradient by up to a quarter, or by 0.04 × 10²¹ V/m² where it is small.", "Where the asymmetry is near 1, Vzz's sign and axis say little."]}, "run_times": {"this_property": ["r²SCAN single point with electric field gradients, 2 runs (16 atoms): 22 s (192 k-points) and 40 s (450 k-points) on 16 vCPUs (Intel Xeon).", "r²SCAN single point (16 atoms, 192 k-points): 18 s on 16 vCPUs (AMD EPYC).", "Together these used 21 vCPU-minutes."]}}